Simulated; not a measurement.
{"formula": "KB6", "space_group": "Pm-3m", "property": "relaxed structure and ground state", "method": {"name": "r²SCAN", "program": "ABINIT 10.8.3", "in_general": "The crystal is relaxed with density functional theory in ABINIT, a plane-wave PAW code, using r²SCAN, a meta-GGA functional, with spin. DFT starts from a learned potential's guess (PET-MAD or PET-OMat) where that lies near the starting structure, and from the starting structure too where the guess goes far. A few collinear magnetic orders are tried wherever a moment survives, and the relaxation keeps the starting symmetry unless such an order lowers it. All this is at 0 K, for perfectly ordered crystals, without zero-point energy, spin–orbit coupling, a Hubbard U or long-range dispersion forces. ABINIT's PAW files are the JTH set, which was made with PBE."}, "values": {"volume_Å3_per_atom": 10.69, "density_g_per_cm3": 2.31, "formation_energy_eV_per_atom": -0.077, "band_gap_eV": 0.0, "magnetic_order": "none"}, "structure": {"cell": {"a": 4.214}, "sites": [["K", "1a", 0, 0, 0], ["B", "6f", 0.1989, 0.5, 0.5]], "relaxed_in": "r²SCAN", "starting_structure": "a calculated one from the Materials Project", "before_relaxation": {"space_group": "Pm-3m", "cell": {"a": 4.212}, "sites": [["K", "1a", 0, 0, 0], ["B", "6f", 0.1989, 0.5, 0.5]]}}, "notes_on_the_results": {"notes": ["Relaxed KB₆: space group Pm-3m, 7 atoms in the primitive cell, 10.69 Å³ per atom, 2.31 g/cm³", "Neighbours: K has 24 B at 3.10 Å. B has 5 B (1 at 1.68 and 4 at 1.79 Å) and 4 K at 3.10 Å.", "Formation energy: −0.077 eV per atom, from bcc K (space group Im-3m) and α-rhombohedral B (space group R-3m).", "Magnetism: no moments survive from a start with parallel spins.", "Band gap (r²SCAN): none, so it is a metal. The density of states at the Fermi level, averaged over about 0.1 eV, is 0.17 per eV per atom."]}, "run_times": {"this_calculation": ["ABINIT, r²SCAN single point, 2 runs (7 atoms): 42 s (54 k-points, spin-polarised, light settings) and 54 s (686 k-points) on 16 vCPUs.", "The learned potential PET-OMat, finite-difference Hessian to precondition DFT's relaxation (7 atoms): 13 s on 4 vCPUs (Intel Xeon).", "ABINIT, r²SCAN relaxation (7 atoms, 256 k-points, 2 steps): 62 s on 16 vCPUs (AMD EPYC).", "ABINIT, r²SCAN single point with band energies (7 atoms, 686 k-points, bands at 78 k-points): 62 s on 16 vCPUs (AMD EPYC).", "Together these used 60 vCPU-minutes."]}}